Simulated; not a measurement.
{"material": "Hf₅Ga₃ on Ga₂AsSb(001)", "family": "metallic compounds on III–V and II–VI semiconductors", "design": {"semiconductor": "Ga2AsSb", "face": "(001)", "contact": "Hf5Ga3"}, "name": "Hf₅Ga₃ on Ga₂AsSb(001)", "semiconductor": "Ga2AsSb", "semiconductor_face": "(001)", "contact": "Hf5Ga3", "contact_structure": "relaxed from COD 1523286", "contact_space_group": "P6_3/mcm", "spin": "none, so any magnetic order is left out", "terminating_element": null, "segregated_element": null, "method": "Periodic cells of alternating semiconductor and contact, each with two interfaces and its own orientation of the contact, which takes the strain. The learned potential PET-MAD chose each cell's endings and arrangement. Our DFT code then relaxed all but the semiconductor's middle in r²SCAN (PAW, 480 eV). A barrier joins r²SCAN's Fermi level to the bulk's HSE06 band edges through the electrostatic potential in that middle, with spin–orbit coupling in the valence edge. It and the interface energy are means of the cell's two interfaces. The interface energy is against the bulk semiconductor and the strained contact, whose strain energy is the learned potential's, at the chemical potentials given, which are in the middle of any range that is left free, and against the pure element for any added atoms. That with no reservoir has each cell at the potentials that favour it least, of those that the two crystals allow with the difference between the two mixed elements held as given. A relaxation has settled once its forces are under 0.12 eV/Å and the next step promises under 0.03 eV, or once they are under 0.35 eV/Å and two steps have gained under 0.03 eV.", "check_against_measurements": {"summary": "This method failed its comparison with measurements on such contacts. Against 47 published barriers of cleanly laid contacts on III–V crystals, nearly all pure metals and two on an antimony-covered face, it was 0.30 eV off (root mean square), and 0.19 eV too low on average. The difference between two contacts on one crystal was 0.22 eV off, which is worse than the 0.17 eV of predicting none, though the difference between two semiconductors under one metal did beat that. These compounds, the ordered alloys and interface energies are unchecked. So these values are this method's, and aren't known to be a real contact's.", "properties": {}}, "notes": ["arsenic's chemical potential is against its layers as r²SCAN relaxed them, which lie much further apart than in grey arsenic", "every interface is clean and at 0 K; the search lets the outer 3 to 4 Å of each crystal mix, which for a reactive metal can take up most or all of the contact, as that may be only 11 Å thick", "the search is short and can miss the lowest arrangement, and the barriers have no image lowering or band bending", "the k-mesh is shifted to leave out the zone's centre, so states at a band's very edge aren't sampled; a negative barrier means that the Fermi level lies in the band, and its size is rough", "VASP supplied the band edges' small steps from the k-mesh to the true extrema, and the spin–orbit shift", "the two mixed elements' chemical potentials differ as the energies of formation of GaAs and GaSb do, or as nearly as the contact allows", "Ga₂AsSb is an ordered crystal, which stands for the alloy with equal parts", "a parent compound's calculated gap is 0.2 to 0.4 eV too narrow, so this crystal's is probably narrower than the real alloy's"], "caution": "Some of these results are doubtful; see the notes after them.", "electron_barrier_eV": 0.09, "hole_barrier_eV": 0.32, "hse06_band_gap_eV": 0.41, "interface_energy_J_per_m2": 0.31, "interface_energy_with_no_reservoir_J_per_m2": 0.46, "values_are": "means over the cells", "cells_without_a_result": 0, "barrier_standard_error_eV": 0.16, "barrier_standard_error_is": "from these cells' scatter", "chemical_potentials_against_the_elements_eV": {"Ga": -0.2, "As": -0.63, "Sb": -0.2, "Hf": -0.7}, "cells": [{"contact_face": "(10-11)", "contact_strains_percent": [4.9, -6.5], "area_angstrom2": 69.7, "formula": "As20Ga49Hf31Sb16", "electron_barrier_eV": -0.07, "hole_barrier_eV": 0.48, "interface_energy_J_per_m2": 0.38, "rough_electron_barriers_at_the_semiconductors_upper_and_lower_faces_from_the_field_in_its_middle_eV": [-0.18, 0.05], "k_mesh": [4, 4, 1], "largest_force_eV_per_angstrom": 0.064, "relaxation_settled": true, "thickest_mixed_layer_angstrom": 2.0, "contact_atoms": 47, "contact_atoms_over_3.6_angstrom_from_the_semiconductors": 24, "structure_from_the_learned_potential": {"lattice_angstrom": [[-8.351, 0.0, 0.0], [-4.176, -8.351, 0.0], [-4.694, -2.315, 37.494]], "species": ["Hf", "Ga", "Hf", "Hf", "Ga", "Hf", "Ga", "Hf", "Ga", "Hf", "Hf", "Hf", "As", "As", "Ga", "Hf", "As", "As", "Ga", "Ga", "Ga", "Ga", "Sb", "Sb", "Sb", "Sb", "Ga", "Ga", "Ga", "Ga", "As", "As", "As", "As", "Ga", "Ga", "Ga", "Ga", "Sb", "Sb", "Sb", "Sb", "Ga", "Ga", "Ga", "Ga", "As", "As", "As", "As", "Ga", "Ga", "Ga", "Ga", "Sb", "Sb", "Sb", "Sb", "Ga", "Ga", "Ga", "Ga", "As", "As", "As", "As", "Ga", "Ga", "Ga", "Ga", "Sb", "Sb", "Sb", "Sb", "Ga", "Ga", "Ga", "Ga", "Hf", "As", "As", "Hf", "Hf", "As", "Ga", "As", "Hf", "Hf", "Hf", "Ga", "Hf", "Ga", "Hf", "Ga", "Hf", "Hf", "Ga", "Hf", "Ga", "Hf", "Ga", "Hf", "Hf", "Hf", "Ga", "Hf", "Hf", "Ga", "Hf", "Ga", "Hf", "Hf", "Ga", "Hf", "Ga", "Hf"], "cartesian_positions_angstrom": [[-4.261, -2.768, -17.274], [-5.875, -0.509, -17.228], [-7.396, -7.991, -16.627], [-9.343, -4.116, -16.541], [-6.813, -3.259, -16.081], [-8.312, -1.021, -15.737], [-4.986, -6.731, -15.654], [-10.463, -6.912, -15.343], [-2.499, -2.043, -15.317], [-4.027, -4.328, -14.752], [-5.368, -1.672, -14.484], [-7.284, -5.598, -14.488], [-8.273, -7.9, -13.983], [-9.87, -4.807, -13.765], [-5.667, -8.126, -13.511], [-8.618, -2.526, -13.25], [-7.178, -0.154, -13.192], [-6.09, -3.889, -12.892], [-3.005, -1.921, -12.718], [-10.453, -6.445, -11.917], [-6.117, -6.245, -11.81], [-6.358, -1.936, -11.347], [-8.31, -6.314, -10.328], [-8.765, -2.146, -10.303], [-4.023, -1.998, -10.218], [-4.093, -6.196, -10.204], [-8.38, -0.023, -8.72], [-8.371, -4.205, -8.713], [-4.142, -4.117, -8.621], [-8.312, -8.295, -8.61], [-10.416, -4.188, -7.263], [-6.275, -4.158, -7.319], [-10.453, -8.37, -7.322], [-2.063, 0.026, -7.258], [-10.447, -6.289, -5.909], [-6.259, -6.232, -5.904], [-6.268, -2.084, -5.916], [-2.082, -2.085, -5.898], [-8.351, -6.264, -4.326], [-4.176, -6.264, -4.326], [-4.176, -2.088, -4.326], [-8.351, -2.088, -4.326], [-8.351, -4.176, -2.748], [-4.176, -4.176, -2.748], [-4.176, 0.0, -2.748], [0.0, 0.0, -2.748], [-10.439, -4.176, -1.374], [-6.264, -4.176, -1.374], [-10.439, -8.351, -1.374], [-2.088, 0.0, -1.374], [-10.439, -6.264, 0.0], [-6.264, -6.264, 0.0], [-6.264, -2.088, 0.0], [-2.088, -2.088, 0.0], [-8.351, -6.264, 1.579], [-4.176, -6.264, 1.579], [-4.176, -2.088, 1.579], [-8.351, -2.088, 1.579], [-8.351, -4.176, 3.158], [-4.176, -4.176, 3.158], [-4.176, 0.0, 3.158], [0.0, 0.0, 3.158], [-10.439, -4.176, 4.531], [-6.264, -4.176, 4.531], [-10.439, -8.351, 4.531], [-2.088, 0.0, 4.531], [-10.375, -6.255, 5.863], [-6.206, -6.261, 5.899], [-6.142, -2.07, 5.869], [-2.072, -2.111, 5.936], [-8.238, -2.149, 7.366], [-8.322, -6.321, 7.506], [-4.183, -2.147, 7.66], [-4.131, -6.398, 7.651], [-0.78, -0.304, 8.932], [-5.009, -0.166, 9.238], [-7.738, -4.065, 9.159], [-4.395, -4.287, 9.299], [-10.251, -5.982, 9.677], [-1.665, -3.453, 10.212], [-7.611, -6.802, 10.617], [-4.831, -6.703, 11.132], [-2.401, -0.989, 11.07], [-7.986, -0.871, 11.27], [-6.238, -4.293, 11.288], [-4.809, -1.96, 11.702], [-9.881, -7.902, 12.03], [-3.435, -4.113, 12.038], [-8.742, -4.995, 12.529], [-7.178, -7.361, 13.034], [-6.925, -2.51, 13.248], [-1.473, -2.602, 13.39], [-4.705, -8.33, 13.621], [-2.993, -6.226, 13.67], [-5.615, -5.29, 14.192], [-3.783, -1.469, 14.273], [-6.382, -0.554, 14.992], [-8.937, -6.693, 15.025], [-7.948, -4.194, 15.33], [-2.62, -4.234, 15.397], [-6.447, -7.808, 15.796], [-8.919, -1.643, 15.854], [-3.807, -6.998, 16.496], [-5.679, -3.09, 16.484], [-3.05, -2.26, 17.17], [-4.689, -0.033, 17.28], [-6.86, -5.895, 17.647], [-9.887, -5.883, 17.61], [-8.875, -3.381, 17.972], [-7.218, -1.154, 18.031], [-1.512, -0.34, 18.752], [-3.816, -4.76, 18.692], [-6.426, -3.976, 19.478], [-4.748, -1.814, 19.386], [-7.978, -7.626, 19.97], [-10.977, -7.555, 19.81]]}, "structure_relaxed_in_r2scan": {"lattice_angstrom": [[-8.351, 0.0, 0.0], [-4.176, -8.351, 0.0], [-4.694, -2.355, 37.435]], "species": ["Hf", "Ga", "Hf", "Hf", "Ga", "Hf", "Ga", "Hf", "Ga", "Hf", "Hf", "Hf", "As", "As", "Ga", "Hf", "As", "As", "Ga", "Ga", "Ga", "Ga", "Sb", "Sb", "Sb", "Sb", "Ga", "Ga", "Ga", "Ga", "As", "As", "As", "As", "Ga", "Ga", "Ga", "Ga", "Sb", "Sb", "Sb", "Sb", "Ga", "Ga", "Ga", "Ga", "As", "As", "As", "As", "Ga", "Ga", "Ga", "Ga", "Sb", "Sb", "Sb", "Sb", "Ga", "Ga", "Ga", "Ga", "As", "As", "As", "As", "Ga", "Ga", "Ga", "Ga", "Sb", "Sb", "Sb", "Sb", "Ga", "Ga", "Ga", "Ga", "Hf", "As", "As", "Hf", "Hf", "As", "Ga", "As", "Hf", "Hf", "Hf", "Ga", "Hf", "Ga", "Hf", "Ga", "Hf", "Hf", "Ga", "Hf", "Ga", "Hf", "Ga", "Hf", "Hf", "Hf", "Ga", "Hf", "Hf", "Ga", "Hf", "Ga", "Hf", "Hf", "Ga", "Hf", "Ga", "Hf"], "cartesian_positions_angstrom": [[-4.293, -2.784, -17.237], [-5.873, -0.476, -17.203], [-7.415, -7.978, -16.529], [-9.356, -4.084, -16.525], [-6.831, -3.275, -15.968], [-8.323, -1.007, -15.737], [-4.972, -6.706, -15.635], [-10.492, -6.887, -15.334], [-2.505, -2.049, -15.298], [-4.046, -4.306, -14.707], [-5.375, -1.616, -14.473], [-7.261, -5.592, -14.449], [-8.316, -7.861, -13.823], [-9.858, -4.792, -13.764], [-5.721, -8.185, -13.606], [-8.519, -2.581, -13.318], [-7.266, -0.141, -13.219], [-6.029, -3.892, -12.849], [-3.015, -1.829, -12.73], [-10.437, -6.478, -11.94], [-6.146, -6.325, -11.844], [-6.362, -1.965, -11.281], [-8.318, -6.3, -10.31], [-8.807, -2.148, -10.306], [-3.975, -2.013, -10.218], [-4.106, -6.218, -10.241], [-8.37, -0.035, -8.736], [-8.382, -4.185, -8.708], [-4.141, -4.149, -8.646], [-8.314, -8.298, -8.614], [-10.428, -4.187, -7.258], [-6.272, -4.168, -7.325], [-10.454, -8.381, -7.316], [-2.054, 0.031, -7.262], [-10.447, -6.291, -5.914], [-6.256, -6.233, -5.909], [-6.266, -2.097, -5.92], [-2.084, -2.081, -5.905], [-8.351, -6.264, -4.326], [-4.176, -6.264, -4.326], [-4.176, -2.088, -4.326], [-8.351, -2.088, -4.326], [-8.351, -4.176, -2.748], [-4.176, -4.176, -2.748], [-4.176, 0.0, -2.748], [0.0, 0.0, -2.748], [-10.439, -4.176, -1.374], [-6.264, -4.176, -1.374], [-10.439, -8.351, -1.374], [-2.088, 0.0, -1.374], [-10.439, -6.264, 0.0], [-6.264, -6.264, 0.0], [-6.264, -2.088, 0.0], [-2.088, -2.088, 0.0], [-8.351, -6.264, 1.579], [-4.176, -6.264, 1.579], [-4.176, -2.088, 1.579], [-8.351, -2.088, 1.579], [-8.351, -4.176, 3.158], [-4.176, -4.176, 3.158], [-4.176, 0.0, 3.158], [0.0, 0.0, 3.158], [-10.439, -4.176, 4.531], [-6.264, -4.176, 4.531], [-10.439, -8.351, 4.531], [-2.088, 0.0, 4.531], [-10.389, -6.237, 5.895], [-6.194, -6.265, 5.903], [-6.104, -2.076, 5.873], [-2.048, -2.13, 5.974], [-8.184, -2.104, 7.394], [-8.308, -6.257, 7.496], [-4.164, -2.157, 7.674], [-4.135, -6.427, 7.651], [-0.946, -0.309, 8.923], [-5.149, -0.198, 9.197], [-7.798, -4.062, 9.139], [-4.362, -4.323, 9.311], [-10.229, -5.988, 9.691], [-1.745, -3.436, 10.101], [-7.678, -6.881, 10.618], [-4.904, -6.616, 11.159], [-2.419, -1.013, 11.132], [-8.035, -0.777, 11.272], [-6.231, -4.188, 11.209], [-4.866, -1.952, 11.645], [-9.927, -7.882, 12.076], [-3.411, -4.056, 12.093], [-8.723, -4.998, 12.43], [-7.231, -7.374, 13.056], [-6.932, -2.494, 13.28], [-1.438, -2.596, 13.402], [-4.728, -8.289, 13.664], [-3.011, -6.201, 13.675], [-5.644, -5.286, 14.179], [-3.81, -1.472, 14.289], [-6.402, -0.568, 15.051], [-8.971, -6.658, 15.014], [-7.968, -4.171, 15.318], [-2.645, -4.226, 15.401], [-6.489, -7.806, 15.806], [-8.946, -1.616, 15.872], [-3.816, -7.011, 16.501], [-5.711, -3.059, 16.49], [-3.063, -2.269, 17.164], [-4.688, -0.021, 17.304], [-6.896, -5.882, 17.616], [-9.927, -5.886, 17.603], [-8.884, -3.393, 17.969], [-7.244, -1.164, 18.036], [-1.542, -0.377, 18.746], [-3.813, -4.75, 18.697], [-6.467, -3.999, 19.475], [-4.758, -1.866, 19.337], [-8.001, -7.671, 19.953], [-10.997, -7.564, 19.778]]}}, {"contact_face": "(11-21)", "contact_strains_percent": [-4.2, -4.8], "area_angstrom2": 87.2, "formula": "As24Ga58Hf38Sb20", "electron_barrier_eV": 0.24, "hole_barrier_eV": 0.17, "interface_energy_J_per_m2": 0.25, "rough_electron_barriers_at_the_semiconductors_upper_and_lower_faces_from_the_field_in_its_middle_eV": [0.34, 0.15], "k_mesh": [4, 4, 1], "largest_force_eV_per_angstrom": 0.085, "relaxation_settled": true, "thickest_mixed_layer_angstrom": 0.4, "contact_atoms": 56, "contact_atoms_over_3.6_angstrom_from_the_semiconductors": 29, "structure_from_the_learned_potential": {"lattice_angstrom": [[4.176, 8.351, 0.0], [-8.351, 4.176, 0.0], [-2.309, -2.178, 36.419]], "species": ["Ga", "Ga", "Ga", "Hf", "Hf", "Ga", "Ga", "Ga", "Hf", "Hf", "Hf", "Hf", "Hf", "Hf", "As", "Hf", "Hf", "As", "As", "As", "Ga", "Ga", "Ga", "Ga", "Ga", "Sb", "Sb", "Sb", "Sb", "Sb", "Ga", "Ga", "Ga", "Ga", "Ga", "As", "As", "As", "As", "As", "Ga", "Ga", "Ga", "Ga", "Ga", "Sb", "Sb", "Sb", "Sb", "Sb", "Ga", "Ga", "Ga", "Ga", "Ga", "As", "As", "As", "As", "As", "Ga", "Ga", "Ga", "Ga", "Ga", "Sb", "Sb", "Sb", "Sb", "Sb", "Ga", "Ga", "Ga", "Ga", "Ga", "As", "As", "As", "As", "As", "Ga", "Ga", "Ga", "Ga", "Ga", "Sb", "Sb", "Sb", "Sb", "Sb", "Ga", "Ga", "Ga", "Ga", "Ga", "As", "As", "As", "As", "Hf", "As", "Hf", "Hf", "Hf", "Hf", "Hf", "Hf", "Hf", "Ga", "Ga", "Ga", "Hf", "Hf", "Ga", "Ga", "Ga", "Hf", "Hf", "Hf", "Hf", "Hf", "Hf", "Hf", "Hf", "Ga", "Ga", "Ga", "Hf", "Hf", "Ga", "Ga", "Ga", "Hf", "Hf", "Hf", "Hf", "Hf", "Hf", "Hf", "Hf"], "cartesian_positions_angstrom": [[1.321, 8.249, -16.424], [-6.14, 5.762, -16.354], [-3.521, 10.435, -16.124], [-0.978, 9.562, -16.163], [-5.088, 8.197, -16.106], [-2.52, 7.353, -15.929], [0.896, 5.512, -15.93], [-4.185, 3.878, -15.912], [-1.632, 4.684, -15.918], [2.803, 6.754, -14.461], [-2.518, 2.077, -14.512], [0.698, 3.116, -14.42], [-6.394, 3.695, -14.299], [-0.438, 7.081, -14.119], [-0.354, 0.744, -13.946], [-3.998, 5.94, -14.078], [-3.047, 8.949, -13.642], [-0.587, 9.724, -13.44], [-5.504, 8.27, -13.305], [-1.57, 4.447, -13.206], [-6.182, 5.468, -12.092], [1.774, 6.393, -11.981], [-2.17, 6.597, -11.827], [-2.091, 2.22, -11.788], [-2.037, 11.137, -11.648], [-4.314, 10.392, -10.428], [0.155, 2.042, -10.382], [-4.256, 6.173, -10.282], [-0.114, 6.299, -10.18], [-4.159, 2.202, -10.093], [-4.226, 8.353, -8.744], [-4.173, 12.488, -8.757], [0.039, 4.103, -8.7], [-0.018, 8.401, -8.618], [-4.124, 4.223, -8.526], [-6.285, 4.182, -7.289], [2.094, 4.181, -7.294], [2.108, 8.355, -7.313], [-2.021, 4.176, -7.251], [-2.139, 8.358, -7.309], [-2.097, 10.445, -5.913], [-6.272, 6.264, -5.91], [2.089, 6.278, -5.915], [-2.08, 2.074, -5.902], [-2.081, 6.282, -5.905], [-4.176, 2.088, -4.326], [-4.176, 6.264, -4.326], [-4.176, 10.439, -4.326], [0.0, 2.088, -4.326], [0.0, 6.264, -4.326], [-4.176, 4.176, -2.748], [-4.176, 8.351, -2.748], [0.0, 0.0, -2.748], [0.0, 4.176, -2.748], [0.0, 8.351, -2.748], [-6.264, 4.176, -1.374], [2.088, 4.176, -1.374], [2.088, 8.351, -1.374], [-2.088, 4.176, -1.374], [-2.088, 8.351, -1.374], [-2.088, 10.439, 0.0], [-6.264, 6.264, 0.0], [2.088, 6.264, 0.0], [-2.088, 2.088, 0.0], [-2.088, 6.264, 0.0], [-4.176, 2.088, 1.579], [-4.176, 6.264, 1.579], [-4.176, 10.439, 1.579], [0.0, 2.088, 1.579], [0.0, 6.264, 1.579], [-4.176, 4.176, 3.158], [-4.176, 8.351, 3.158], [0.0, 0.0, 3.158], [0.0, 4.176, 3.158], [0.0, 8.351, 3.158], [-6.264, 4.176, 4.531], [2.088, 4.176, 4.531], [2.088, 8.351, 4.531], [-2.088, 4.176, 4.531], [-2.088, 8.351, 4.531], [-2.124, 10.43, 5.992], [-6.354, 6.268, 5.803], [2.152, 6.262, 5.908], [-2.157, 2.117, 5.967], [-2.022, 6.246, 5.905], [-4.268, 6.158, 7.283], [-0.003, 2.027, 7.447], [-4.192, 10.524, 7.655], [0.092, 6.238, 7.552], [-4.217, 2.194, 7.694], [-3.98, 8.188, 8.913], [0.398, 4.033, 9.116], [-5.065, 4.472, 9.141], [0.33, 8.328, 9.221], [-7.952, 4.323, 9.252], [-1.947, 7.032, 9.725], [-5.55, 7.126, 10.651], [-1.563, 3.314, 10.779], [-2.24, 10.094, 10.894], [-3.971, 2.453, 10.903], [1.68, 6.566, 11.324], [-3.042, 5.53, 11.574], [-6.468, 4.441, 11.534], [2.744, 8.955, 11.672], [-4.489, 9.413, 11.911], [-0.62, 7.842, 11.844], [0.654, 4.235, 11.891], [-5.377, 6.818, 13.357], [0.435, 1.798, 13.317], [-2.865, 7.642, 13.403], [-4.476, 4.089, 13.393], [-1.899, 3.304, 13.562], [-1.89, 10.276, 13.595], [0.733, 9.439, 13.514], [-4.178, 11.634, 13.778], [-0.877, 5.744, 13.832], [1.643, 6.639, 14.273], [0.894, 3.637, 15.221], [-4.337, 8.875, 15.231], [-1.32, 1.06, 15.237], [-0.978, 8.134, 15.246], [-6.338, 4.652, 15.341], [-3.328, 5.64, 15.362], [-3.961, 2.56, 16.068], [-2.301, 10.229, 16.475], [-1.535, 3.508, 16.482], [1.14, 8.127, 16.897], [-0.614, 6.01, 16.925], [3.808, 7.485, 16.907], [2.049, 5.38, 16.953], [0.57, 1.626, 17.372], [-2.85, 7.46, 17.359], [-5.356, 6.754, 17.773], [-6.008, 3.679, 18.492], [-3.002, 4.658, 18.492], [-4.151, 9.561, 18.595], [0.363, 4.082, 18.607], [-0.838, 8.829, 18.631], [-1.855, 1.48, 18.632], [1.566, 6.866, 19.561]]}, "structure_relaxed_in_r2scan": {"lattice_angstrom": [[4.176, 8.351, 0.0], [-8.351, 4.176, 0.0], [-2.356, -2.168, 36.398]], "species": ["Ga", "Ga", "Ga", "Hf", "Hf", "Ga", "Ga", "Ga", "Hf", "Hf", "Hf", "Hf", "Hf", "Hf", "As", "Hf", "Hf", "As", "As", "As", "Ga", "Ga", "Ga", "Ga", "Ga", "Sb", "Sb", "Sb", "Sb", "Sb", "Ga", "Ga", "Ga", "Ga", "Ga", "As", "As", "As", "As", "As", "Ga", "Ga", "Ga", "Ga", "Ga", "Sb", "Sb", "Sb", "Sb", "Sb", "Ga", "Ga", "Ga", "Ga", "Ga", "As", "As", "As", "As", "As", "Ga", "Ga", "Ga", "Ga", "Ga", "Sb", "Sb", "Sb", "Sb", "Sb", "Ga", "Ga", "Ga", "Ga", "Ga", "As", "As", "As", "As", "As", "Ga", "Ga", "Ga", "Ga", "Ga", "Sb", "Sb", "Sb", "Sb", "Sb", "Ga", "Ga", "Ga", "Ga", "Ga", "As", "As", "As", "As", "Hf", "As", "Hf", "Hf", "Hf", "Hf", "Hf", "Hf", "Hf", "Ga", "Ga", "Ga", "Hf", "Hf", "Ga", "Ga", "Ga", "Hf", "Hf", "Hf", "Hf", "Hf", "Hf", "Hf", "Hf", "Ga", "Ga", "Ga", "Hf", "Hf", "Ga", "Ga", "Ga", "Hf", "Hf", "Hf", "Hf", "Hf", "Hf", "Hf", "Hf"], "cartesian_positions_angstrom": [[1.396, 8.199, -16.391], [-6.089, 5.708, -16.355], [-3.481, 10.425, -16.11], [-0.918, 9.513, -16.142], [-5.026, 8.156, -16.101], [-2.464, 7.293, -15.92], [0.961, 5.467, -15.871], [-4.125, 3.842, -15.875], [-1.578, 4.696, -15.9], [2.866, 6.712, -14.404], [-2.466, 2.066, -14.48], [0.742, 3.046, -14.413], [-6.35, 3.649, -14.304], [-0.395, 7.052, -14.063], [-0.316, 0.694, -13.954], [-3.979, 5.93, -13.996], [-2.998, 8.908, -13.701], [-0.556, 9.742, -13.439], [-5.479, 8.282, -13.32], [-1.586, 4.463, -13.232], [-6.233, 5.419, -12.075], [1.8, 6.47, -11.919], [-2.166, 6.623, -11.787], [-2.169, 2.21, -11.747], [-2.115, 11.112, -11.659], [-4.33, 10.42, -10.359], [0.104, 2.046, -10.392], [-4.291, 6.181, -10.306], [-0.117, 6.317, -10.17], [-4.231, 2.186, -10.08], [-4.25, 8.337, -8.744], [-4.186, 12.527, -8.716], [0.023, 4.102, -8.708], [-0.036, 8.402, -8.585], [-4.126, 4.233, -8.54], [-6.286, 4.198, -7.278], [2.076, 4.185, -7.294], [2.092, 8.366, -7.286], [-2.028, 4.182, -7.255], [-2.158, 8.358, -7.3], [-2.1, 10.453, -5.913], [-6.277, 6.269, -5.904], [2.09, 6.277, -5.911], [-2.083, 2.088, -5.896], [-2.082, 6.282, -5.903], [-4.176, 2.088, -4.326], [-4.176, 6.264, -4.326], [-4.176, 10.439, -4.326], [0.0, 2.088, -4.326], [0.0, 6.264, -4.326], [-4.176, 4.176, -2.748], [-4.176, 8.351, -2.748], [0.0, 0.0, -2.748], [0.0, 4.176, -2.748], [0.0, 8.351, -2.748], [-6.264, 4.176, -1.374], [2.088, 4.176, -1.374], [2.088, 8.351, -1.374], [-2.088, 4.176, -1.374], [-2.088, 8.351, -1.374], [-2.088, 10.439, 0.0], [-6.264, 6.264, 0.0], [2.088, 6.264, 0.0], [-2.088, 2.088, 0.0], [-2.088, 6.264, 0.0], [-4.176, 2.088, 1.579], [-4.176, 6.264, 1.579], [-4.176, 10.439, 1.579], [0.0, 2.088, 1.579], [0.0, 6.264, 1.579], [-4.176, 4.176, 3.158], [-4.176, 8.351, 3.158], [0.0, 0.0, 3.158], [0.0, 4.176, 3.158], [0.0, 8.351, 3.158], [-6.264, 4.176, 4.531], [2.088, 4.176, 4.531], [2.088, 8.351, 4.531], [-2.088, 4.176, 4.531], [-2.088, 8.351, 4.531], [-2.133, 10.422, 5.98], [-6.346, 6.27, 5.812], [2.153, 6.258, 5.892], [-2.137, 2.12, 5.963], [-2.036, 6.244, 5.908], [-4.258, 6.157, 7.304], [-0.0, 2.087, 7.468], [-4.199, 10.529, 7.638], [0.108, 6.282, 7.515], [-4.223, 2.209, 7.642], [-3.989, 8.19, 8.908], [0.379, 4.133, 9.102], [-5.089, 4.406, 9.095], [0.269, 8.391, 9.188], [-7.924, 4.318, 9.214], [-1.929, 7.056, 9.736], [-5.527, 7.103, 10.728], [-1.58, 3.303, 10.806], [-2.248, 10.093, 10.926], [-3.99, 2.458, 10.951], [1.649, 6.557, 11.348], [-3.106, 5.571, 11.528], [-6.445, 4.496, 11.506], [2.742, 8.924, 11.66], [-4.526, 9.429, 11.95], [-0.593, 7.846, 11.878], [0.67, 4.209, 11.896], [-5.36, 6.816, 13.424], [0.419, 1.802, 13.307], [-2.861, 7.666, 13.377], [-4.488, 4.138, 13.418], [-1.906, 3.344, 13.579], [-1.879, 10.304, 13.615], [0.752, 9.446, 13.517], [-4.196, 11.661, 13.78], [-0.874, 5.783, 13.827], [1.651, 6.624, 14.29], [0.885, 3.627, 15.265], [-4.321, 8.868, 15.297], [-1.352, 1.077, 15.262], [-0.944, 8.163, 15.255], [-6.362, 4.646, 15.365], [-3.316, 5.666, 15.374], [-3.958, 2.581, 16.051], [-2.277, 10.212, 16.469], [-1.536, 3.505, 16.466], [1.171, 8.058, 16.912], [-0.681, 5.983, 16.918], [3.887, 7.494, 16.902], [2.032, 5.427, 16.949], [0.574, 1.616, 17.407], [-2.842, 7.455, 17.394], [-5.346, 6.728, 17.782], [-6.002, 3.643, 18.485], [-2.973, 4.642, 18.489], [-4.155, 9.523, 18.58], [0.38, 4.056, 18.589], [-0.824, 8.819, 18.601], [-1.869, 1.484, 18.596], [1.567, 6.856, 19.565]]}}], "notes_on_the_results": {"notes": ["at electron barriers under 0.19 eV the Fermi level is inside r²SCAN's own conduction band, whose electrons may hold the barrier up", "in 1 of its 2 cells the two crystals have mixed, so the interface isn't abrupt: the barrier there is that of the mixed layer found, and not of the contact's own crystal and face, and the interface energy includes the heat of that reaction, as far as this thin cell and short search let it go", "the search could add or remove atoms at the chemical potentials given, as if from a reservoir, and the interface energy includes what that gained; had the two crystals been their only source, with pure elements left over or the alloy's proportions shifted, the same cells would give 0.46 J/m², or less if those elements reacted in turn", "along (001) this ordered alloy is a stack of pure planes, and the search tried only three of each face's four endings, so which parent compound's layer meets the contact, and a surplus of up to a plane, may come from that limit or from only a slight preference"]}, "run_times": ["structure search with the learned potential PET-MAD, 2 runs (116 to 140 atoms): 681 to 707 s each on 16 vCPUs (AMD EPYC).", "r²SCAN relaxation in our DFT code, 2 runs (116 to 140 atoms): 235 to 434 s each on 16 vCPUs (AMD EPYC, Intel Xeon).", "r²SCAN single point in our DFT code (116 atoms): 1,753 s on 16 vCPUs (AMD EPYC).", "r²SCAN single point in our DFT code (140 atoms): 163 s on 60 vCPUs (AMD EPYC)."]}